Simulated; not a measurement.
{"formula": "La2Ni2Cu", "space_group": "P4/mbm", "property": "orbital make-up of the electronic states", "method": {"name": "r²SCAN, with Löwdin's projections of the states", "program": "our DFT code", "known_error": "In our tests on 61 crystals, our DFT code and VASP agreed within 0.05 eV on a centre and 1 point on a share nine times in ten, but another choice of orbitals often changes a share by 10 to 60% of itself, and typically moves a centre by 0.1 eV, or by 0.3 for an early metal's d and 0.7 for a metal's p."}, "notes": ["Our DFT code projects the states on free atoms' orbitals, made orthogonal by Löwdin's method, and our own script averages over energy, so counts and shares are approximate.", "A shell's centre is the mean energy of the middle 80% of its filled states, over all its element's atoms, and its marks are the means around their 10% and 90% points. Its count includes its share of the bonds, so a formally empty shell has one too.", "Energies are from the Fermi level, and states are counted down to −12 eV, or −17 for La 5d. A shell may have gaps between its marks, so its centre is a mean and needn't be a level. Weight in a distant band can pull a mark far out, and the centre too.", "Densities of states are of both spins, and are converged to about 5%, except beside narrow peaks and in dips. Those at the Fermi level are averaged over about 0.1 eV, so beside a steep edge they take in its tail.", "The rest of the states lies in shells that aren't named, such as most elements' outer s, or in no orbital, as between the atoms. Most metals' empty p shells aren't projected on, so their neighbours' counts and shares take in part of that weight.", "The d shell of La is wide enough to take in part of the neighbours' states, so its weight in the filled states and at the Fermi level can be too high.", "The f shell of La is empty in the free atom, so its count is mixed in from other states, and its weight in the filled states and at the Fermi level depends much on the projection."], "structure": {"cell": {"a": 7.318, "c": 3.837}, "sites": [["La", "4g", 0.1838, 0.6838, 0], ["Ni", "4h", 0.3822, 0.8822, 0.5], ["Cu", "2b", 0, 0, 0.5]], "relaxed_in": "r²SCAN", "starting_structure": "a calculated one from the Alexandria database"}, "values": {"filled_shells": {"La 5d": {"electrons_per_atom": 2.5, "centre_eV": -2.21, "lower_mark_eV": -3.9, "upper_mark_eV": -0.3}, "La 4f": {"electrons_per_atom": 0.2, "centre_eV": -1.61, "lower_mark_eV": -2.9, "upper_mark_eV": -0.3}, "Ni 3d": {"electrons_per_atom": 8.9, "centre_eV": -1.78, "lower_mark_eV": -2.7, "upper_mark_eV": -1.0}, "Cu 3d": {"electrons_per_atom": 9.7, "centre_eV": -2.69, "lower_mark_eV": -3.0, "upper_mark_eV": -2.0}}, "states_at_the_fermi_level_per_eV_per_atom": 0.78, "mean_states_per_eV_per_atom_in_ranges_from_the_fermi_level": {"−1.5 to 0 eV": 1.19, "−0.3 to 0 eV": 0.69, "0 to 0.3 eV": 0.68, "0 to 1.5 eV": 0.77}, "shares_at_the_fermi_level_percent": {"La 5d": 51, "Ni 3d": 20, "La 4f": 5, "Cu 3d": 3, "the rest": 22}, "states_at_the_fermi_level_per_eV_per_atom_of_its_element": {"La 5d": 0.99, "La 4f": 0.089, "Ni 3d": 0.4, "Cu 3d": 0.11}}, "ground_state": {"method": "r²SCAN", "program": "our DFT code", "energy_above_hull_meV_per_atom": 74, "magnetic_order": "none"}, "notes_on_the_results": {"notes": ["Within 1.5 eV of the Fermi level the density of states, per eV and atom and averaged over about 0.1 eV, is highest (2.48) at −1.40 eV. Within 1.5 eV of the Fermi level it is lowest (0.58) at −0.30 eV.", "The remaining notes are on the crystal's structure and ground state.", "Another structure of this formula, one from Alexandria in space group Immm, lies 68 meV per atom below the crystal."]}, "run_times": {"this_property": ["Our DFT code, r²SCAN single point with density of states (10 atoms, 225 k-points, 1,377-point k-mesh for the density of states): 26 s on 16 vCPUs (Intel Xeon)."]}}